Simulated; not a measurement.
{"formula": "Fe2PdPt8", "space_group": "C2/m", "property": "orbital make-up of the electronic states", "method": {"name": "r²SCAN, with Löwdin's projections of the states", "program": "our DFT code", "known_error": "In our tests on 61 crystals, our DFT code and VASP agreed within 0.05 eV on a centre and 1 point on a share nine times in ten, but another choice of orbitals often changes a share by 10 to 60% of itself, and typically moves a centre by 0.1 eV, or by 0.3 for an early metal's d and 0.7 for a metal's p."}, "notes": ["Our DFT code projects the states on free atoms' orbitals, made orthogonal by Löwdin's method, and our own script averages over energy, so counts and shares are approximate.", "A shell's centre is the mean energy of the middle 80% of its filled states, over all its element's atoms, and its marks are the means around their 10% and 90% points. Its count includes its share of the bonds, so a formally empty shell has one too.", "Energies are from the Fermi level, and states are counted down to −12 eV. A shell may have gaps between its marks, so its centre is a mean and needn't be a level. Weight in a distant band can pull a mark far out, and the centre too.", "Densities of states are of both spins, and are converged to about 5%, except beside narrow peaks and in dips. Those at the Fermi level are averaged over about 0.1 eV, so beside a steep edge they take in its tail.", "The rest of the states lies in shells that aren't named, such as most elements' outer s, or in no orbital, as between the atoms. Most metals' empty p shells aren't projected on, so their neighbours' counts and shares take in part of that weight.", "These states are calculated without spin–orbit coupling, which would split Pt 5d.", "The remaining notes are on the crystal's structure and ground state.", "r²SCAN puts the magnetic metals Cr, Fe and Co too low in energy beside many of their compounds, so one that has been made can seem unstable, most of all where that element is among its competing phases.", "r²SCAN can give a metal moments that are too large, or that the real one lacks, and can choose the wrong order."], "structure": {"cell": {"a": 14.015, "b": 3.894, "c": 6.228, "beta": 106.2}, "sites": [["Fe", "4i", 0.2739, 0, 0.3509], ["Pd", "2a", 0, 0, 0], ["Pt", "4i", 0.0991, 0, 0.462], ["Pt", "4i", 0.1822, 0, 0.9149], ["Pt", "4i", 0.3555, 0, 0.7945], ["Pt", "4i", 0.4521, 0, 0.2736]], "relaxed_in": "r²SCAN", "starting_structure": "a calculated one from the Alexandria database"}, "values": {"filled_shells": {"Fe 3d": {"electrons_per_atom": 6.4, "centre_eV": -3.96, "lower_mark_eV": -6.0, "upper_mark_eV": -1.2}, "Pd 4d": {"electrons_per_atom": 9.3, "centre_eV": -2.81, "lower_mark_eV": -5.4, "upper_mark_eV": -0.8}, "Pt 5d": {"electrons_per_atom": 9.0, "centre_eV": -3.45, "lower_mark_eV": -6.1, "upper_mark_eV": -0.9}}, "states_at_the_fermi_level_per_eV_per_atom": 0.75, "mean_states_per_eV_per_atom_in_ranges_from_the_fermi_level": {"−1.5 to 0 eV": 1.13, "−0.3 to 0 eV": 0.87, "0 to 0.3 eV": 0.72, "0 to 1.5 eV": 0.78}, "shares_at_the_fermi_level_percent": {"Pt 5d": 67, "Fe 3d": 13, "Pd 4d": 8, "the rest": 11}, "states_at_the_fermi_level_per_eV_per_atom_of_its_element": {"Fe 3d": 0.55, "Pd 4d": 0.66, "Pt 5d": 0.69}}, "ground_state": {"method": "r²SCAN", "program": "our DFT code", "energy_above_hull_meV_per_atom": 31, "magnetic_order": "ferromagnetic"}, "notes_on_the_results": {"notes": ["Within 1.5 eV of the Fermi level the density of states, per eV and atom and averaged over about 0.1 eV, is highest (1.35) at the lower end of that range. Within 1.5 eV of the Fermi level it is lowest (0.56) at the upper end of that range."]}, "run_times": {"this_property": ["Our DFT code, r²SCAN single point with density of states (11 atoms, 600 k-points, 3,564-point k-mesh for the density of states, spin-polarised): 5.7 min on 16 vCPUs (Intel Xeon)."]}}